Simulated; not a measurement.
{"formula": "CaP3", "space_group": "P-1", "property": "phonon spectrum", "method": {"name": "harmonic phonons by finite displacements in r²SCAN", "program": "The DFT code for the forces and phonopy 4.13 for the interpolation, with our own scripts for the force constants and sums", "known_error": "In our tests on crystals that r²SCAN makes metals without moments, the entropy at 298 K was typically 2% from the measured one and at worst 13% too low (13 crystals), the highest optical frequency at Γ, without any longitudinal shift, typically 4% and at worst 14% (14), and the zone's boundary wasn't tested."}, "notes": ["The force constants are from frozen waves at 8 distinct wavevectors, on a superlattice that is at least 11 Å across.", "The electrons are smeared by 0.15 eV, which weakens any anomaly that comes from the Fermi surface.", "The sums over the modes are given whether or not the crystal survives to each temperature, and leave out anharmonicity, thermal expansion and the electrons' part.", "The k-points can move a metal's low modes far: in our tests a denser mesh raised one by half in one metal, and made a large imaginary one real in another.", "An instability that the Fermi surface causes between the calculated wavevectors could be missed, as could a weak one to a uniform strain.", "The Debye temperature is that of a Debye spectrum with the same mean frequency, and can lie far from the usual one, which rests on the sound waves.", "The dispersion's lines are in the reciprocal axes of the conventional cell, and run from Γ up to the wave that doubles the primitive cell. A point with * is interpolated, which is least sure for the lowest branches, and can make a real mode imaginary.", "Wavevectors q are in the reciprocal axes of the conventional cell."], "caution": "Some of these results are doubtful; see the notes after them.", "structure": {"cell": {"a": 5.592, "b": 5.658, "c": 5.682, "alpha": 69.72, "beta": 79.83, "gamma": 75.07}, "sites": [["Ca", "2i", 0.1775, 0.1404, 0.1447], ["P", "2i", 0.0993, 0.2999, 0.5967], ["P", "2i", 0.3729, 0.675, 0.8933], ["P", "2i", 0.4936, 0.3036, 0.4994]], "relaxed_in": "r²SCAN", "starting_structure": "a calculated one from the Materials Project"}, "values": {"has_imaginary_modes": false, "highest_frequency_cm-1": 465, "optical_frequencies_at_gamma_cm-1": [89, 92, 149, 151, 171, 178, 182, 211, 220, 230, 249, 259, 262, 311, 368, 409, 426, 441, 447, 453, 462], "frequencies_at_zone_boundary_cm-1": {"q = (0, 1/2, 0)": [52, 65, 96, 101, 128, 132, 152, 155, 164, 189, 214, 225, 237, 239, 265, 279, 305, 365, 413, 420, 437, 449, 451, 463], "q = (1/2, 0, 0)": [73, 90, 104, 116, 117, 150, 150, 166, 179, 192, 218, 228, 231, 244, 257, 274, 282, 371, 402, 429, 434, 449, 458, 458], "q = (0, 0, 1/2)": [76, 97, 100, 113, 146, 147, 164, 173, 187, 191, 211, 218, 227, 237, 251, 266, 283, 372, 397, 422, 440, 446, 457, 463], "q = (1/2, 1/2, 0)": [78, 94, 115, 124, 127, 139, 144, 177, 182, 200, 202, 220, 234, 243, 258, 268, 286, 370, 405, 425, 436, 447, 453, 460], "q = (1/2, 0, 1/2)": [100, 118, 130, 135, 147, 149, 154, 173, 181, 190, 201, 209, 225, 241, 244, 266, 280, 391, 406, 424, 431, 443, 450, 456], "q = (0, 1/2, 1/2)": [109, 110, 111, 121, 124, 139, 152, 174, 180, 202, 211, 214, 225, 242, 253, 270, 282, 369, 399, 414, 438, 448, 453, 465], "q = (1/2, 1/2, 1/2)": [114, 118, 123, 132, 143, 147, 162, 167, 168, 180, 215, 222, 231, 232, 242, 276, 283, 393, 408, 419, 432, 447, 448, 452]}, "dispersion_cm-1": {"(ζ, 0, 0)": {"ζ = 0": [0, 0, 0, 89, 92, 149, 151, 171, 178, 182, 211, 220, 230, 249, 259, 262, 311, 368, 409, 426, 441, 447, 453, 462], "ζ = 1/8*": [26, 31, 53, 87, 99, 146, 150, 171, 177, 183, 212, 223, 231, 248, 258, 263, 308, 368, 408, 427, 439, 450, 453, 461], "ζ = 1/4*": [48, 59, 93, 101, 105, 138, 149, 169, 175, 189, 215, 229, 231, 247, 257, 264, 301, 370, 405, 428, 436, 452, 453, 460], "ζ = 3/8*": [65, 81, 101, 111, 126, 140, 149, 163, 177, 193, 217, 229, 231, 246, 257, 269, 290, 371, 403, 429, 434, 450, 456, 459], "ζ = 1/2": [73, 90, 104, 116, 117, 150, 150, 166, 179, 192, 218, 228, 231, 244, 257, 274, 282, 371, 402, 429, 434, 449, 458, 458]}, "(0, ζ, 0)": {"ζ = 0": [0, 0, 0, 89, 92, 149, 151, 171, 178, 182, 211, 220, 230, 249, 259, 262, 311, 368, 409, 426, 441, 447, 453, 462], "ζ = 1/8*": [18, 31, 51, 84, 96, 145, 153, 168, 176, 184, 213, 219, 230, 249, 262, 263, 310, 367, 409, 425, 441, 447, 453, 461], "ζ = 1/4*": [33, 58, 78, 97, 100, 138, 151, 161, 169, 189, 216, 220, 231, 247, 264, 269, 308, 366, 411, 423, 439, 448, 453, 462], "ζ = 3/8*": [45, 67, 88, 98, 127, 138, 143, 157, 164, 191, 215, 224, 233, 243, 265, 276, 306, 365, 412, 421, 438, 449, 452, 462], "ζ = 1/2": [52, 65, 96, 101, 128, 132, 152, 155, 164, 189, 214, 225, 237, 239, 265, 279, 305, 365, 413, 420, 437, 449, 451, 463]}, "(0, 0, ζ)": {"ζ = 0": [0, 0, 0, 89, 92, 149, 151, 171, 178, 182, 211, 220, 230, 249, 259, 262, 311, 368, 409, 426, 441, 447, 453, 462], "ζ = 1/8*": [24, 31, 53, 96, 99, 142, 156, 168, 177, 182, 212, 221, 231, 249, 257, 262, 308, 368, 407, 426, 440, 449, 453, 462], "ζ = 1/4*": [47, 59, 98, 111, 117, 132, 160, 166, 179, 183, 213, 224, 233, 248, 253, 262, 299, 370, 403, 425, 439, 450, 454, 462], "ζ = 3/8*": [67, 82, 106, 120, 135, 141, 163, 166, 184, 186, 212, 222, 232, 241, 251, 264, 288, 372, 399, 423, 439, 448, 456, 463], "ζ = 1/2": [76, 97, 100, 113, 146, 147, 164, 173, 187, 191, 211, 218, 227, 237, 251, 266, 283, 372, 397, 422, 440, 446, 457, 463]}}, "density_of_states": {"bin_width_cm-1": 25, "percent_of_modes": [0, 1, 2, 5, 9, 10, 8, 8, 8, 10, 7, 4, 1, 0, 3, 2, 7, 10, 8]}, "mean_frequency_cm-1": 253, "mean_frequency_by_element_cm-1": {"Ca": 165, "P": 282}, "debye_temperature_of_the_mean_frequency_K": 485, "widest_gap_cm-1": 54, "branch_groups": [{"branches": 17, "range_cm-1": [0, 311], "kinetic_energy_percent": {"P": 65, "Ca": 35}}, {"branches": 7, "range_cm-1": [365, 465], "kinetic_energy_percent": {"P": 100}}], "zero_point_energy_meV_per_atom": 47.0, "vibrational_free_energy_meV_per_atom": {"50 K": 47, "100 K": 45, "200 K": 32, "298 K": 11, "600 K": -96, "1000 K": -295}, "vibrational_entropy_J_per_K_mol_atoms": {"50 K": 1.6, "100 K": 6.7, "200 K": 17.1, "298 K": 25.2, "600 K": 41.3, "1000 K": 53.7}, "isochoric_heat_capacity_J_per_K_mol_atoms": {"50 K": 4.0, "100 K": 11.0, "200 K": 18.7, "298 K": 21.6, "600 K": 24.0, "1000 K": 24.6}, "isochoric_specific_heat_at_298_K_J_per_g_K": 0.651, "mean_on_site_force_constant_N_per_m": {"Ca": 72, "P": 175}, "rms_displacement_along_one_axis_at_298_K_Å": {"Ca": 0.105, "P": 0.091}, "rms_displacement_along_one_axis_at_0_K_Å": {"Ca": 0.054, "P": 0.051}, "rms_displacement_by_axis_at_298_K_Å": {"Ca": {"a": 0.095, "b": 0.111, "c": 0.106}, "P": {"a": 0.088, "b": 0.095, "c": 0.096}}}, "ground_state": {"method": "r²SCAN", "program": "dft", "energy_above_hull_meV_per_atom": 0, "magnetic_order": "none"}, "notes_on_the_results": {"notes": ["The zone's boundary is listed only where a wave doubles the cell. The softest mode there has 63% of its kinetic energy on Ca and 37% on P. Ca moves furthest.", "It's calculated as a metal, without LO–TO splitting, so if the real crystal has a gap, the top of each band of modes may be too low.", "The remaining notes are on the crystal's structure and ground state.", "The ground state's bands, in r²SCAN, touch or overlap only slightly, and that functional can close a real gap."]}, "run_times": {"this_property": ["r²SCAN single point, 109 runs: from 10 s (8 atoms, 640 k-points) to 60 s (16 atoms, 320 k-points) on 16 vCPUs, summing to 42 min.", "phonopy, phonon spectrum and thermal properties from given force constants (8 atoms): 2 s on 4 vCPUs (AMD EPYC).", "phonopy, phonon density of states from given force constants (8 atoms): 1 s on 4 vCPUs (AMD EPYC).", "phonopy, phonon dispersion from given force constants (8 atoms): 1 s on 4 vCPUs (AMD EPYC).", "Together these used 11 vCPU-hours."]}}